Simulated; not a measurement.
{"formula": "Ti2Fe3Al", "space_group": "P4/mmm", "property": "magnetic ground state among collinear orders", "method": {"name": "r²SCAN", "program": "dft", "known_error": "On metals of V to Ni other than oxides and halides in our tests, it told rightly whether a magnet has a net moment or is an antiferromagnet in 82 of 96, made strong magnets' net moments 14% too large on average, and gave moments to 13 of 22 that have no magnetic order. Its competing phases and elements may have used any of our builds. Put on one zero, their energies agreed within 0.13 meV per atom in nine of ten, but about one magnetic run in fifty ended in another state."}, "notes": ["r²SCAN puts the magnetic metals Cr, Fe and Co too low in energy beside many of their compounds, so one that has been made can seem unstable, most of all where that element is among its competing phases."], "caution": "Some of these results are doubtful; see the notes after them.", "structure": {"cell": {"a": 2.914, "c": 8.669}, "sites": [["Ti", "2g", 0, 0, 0.1722], ["Fe", "1c", 0.5, 0.5, 0], ["Fe", "2h", 0.5, 0.5, 0.3342], ["Al", "1b", 0, 0, 0.5]], "relaxed_in": "r²SCAN", "starting_structure": "a calculated one from the Alexandria database"}, "values": {"magnetic_order": "none", "kind_of_order_is_decided_in_this_method": false, "net_moment_μB_per_formula_unit": 0.0}, "ground_state": {"method": "r²SCAN", "program": "dft", "energy_above_hull_meV_per_atom": 105}, "notes_on_the_results": {"notes": ["The crystal lies 105 meV per atom above another structure of this formula, one built by analogy with a form of Zr₂Fe₃Al, in space group P6_3/mmc.", "The magnetic order is undecided, since the lowest states are too close to rank with confidence. One of them has a net moment of 3.2 μB per formula unit, and the values are for another.", "This is the lowest state found from 16 collinear starts. With the two compared states relaxed and with the full k-points, the best magnetic state is antiferromagnetic, with moments of up to 1.9 μB, and lies 1.8 meV per Fe higher."]}}